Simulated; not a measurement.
{"material": "amorphous Hf₇₂Al₁₇Zr₁₁ oxide", "family": "amorphous high-κ oxides", "design": {"base": "Hf", "second": "Zr", "second_percent": 11, "third": "Al", "third_percent": 17, "fourth": null, "fourth_percent": 0, "nitrogen": 0}, "nominal_atomic_percent": {"Al": 5.83, "Hf": 24.7, "O": 65.69, "Zr": 3.77}, "method": "One cell of this glass, which learned potentials quenched from the melt and DFT then relaxed. One cell's values scatter about the glass's. Springs kept the hot anions from pairing. So fast a quench leaves more disorder than a real glass has, and the composition may really crystallise or unmix. VASP then calculated the cells in r²SCAN+rVV10 at one k-point, without spin. A cell counts as relaxed if no force is over 0.15 eV/Å. A learned potential proposes how the ions follow a strain or a field, and directions in which it slides are pinned. That can leave one cell's modulus a fifth too high. The moduli are Voigt's averages, an upper bound. Neighbours are counted within 1.32 times the cation's usual distance to its three nearest anions, and their means are over the cations. The mean bond length averages each kind of bond's median. The formation energy is from the elements' crystals and molecules, whose runs had their own cutoff and k-meshes, with no correction. The electrons' responses are plain r²SCAN's. The spectrum is of independent electrons on a finer mesh, with the empty bands raised by HSE06's shift. Tauc's line is fitted where α is 30,000 to 200,000 per cm, and no gap is given where it ends well below the cells' lowest transitions. The index is at 633 nm, from ε∞ in a finite field, with that spectrum's dispersion.", "check_against_measurements": {"summary": "Against measurements on dense films and bulk glasses of oxides and oxynitrides, this method's mean error, and its root-mean-square error in a change, were: density 1% low and 5% (45 cases); Young's modulus 18% low and 21% (29 cases); index 1% high and 3% (34 cases); dielectric constant κ 3% low and 37% (76 cases); Tauc gap 13% low and 23% (31 cases, and 1 with no value). Over amorphous materials of all sorts, they were 1% high and 2% for 50 bond lengths, and 1% high and 13% for 53 coordination numbers. No formation energy or thermal conductivity was compared.", "properties": {"density": {"bar": "met", "least_change_taken_as_resolved": "12%"}, "Young's modulus": {"bar": "missed, with an error in a change of 21% (23% among films), against a bar of 11% and 64% for predicting no change", "least_change_taken_as_resolved": "26%"}, "refractive index": {"bar": "missed, with an error in a change of 4.1% among films, against a bar of 3.5% and 19% for predicting no change", "least_change_taken_as_resolved": "7%"}, "dielectric constant κ": {"bar": "missed, with an error in a change of 37% (45% among films), against a bar of 15% and 90% for predicting no change", "least_change_taken_as_resolved": "57%"}, "Tauc gap": {"bar": "missed, with an error in a change of 23%, against a bar of 9% and 39% for predicting no change", "least_change_taken_as_resolved": "26%"}, "mean bond length": {"bar": "missed, with an error in a change of 2.7% among films, against a bar of 2% and 22% for predicting no change", "least_change_taken_as_resolved": "4%"}, "mean coordination number": {"bar": "missed, with an error in a change of 13% (15% among films), against a bar of 10% and 69% for predicting no change", "least_change_taken_as_resolved": "17%"}}}, "atoms_in_the_cell": {"Al": 6, "Hf": 25, "O": 67, "Zr": 4}, "density_g_per_cm3": 8.3, "youngs_modulus_gpa": 164.726, "mean_coordination": 6.171, "mean_bond_length_angstrom": 2.07, "formation_energy_ev_per_atom": -3.652, "static_dielectric_constant": 18.262, "refractive_index": 2.062, "tauc_gap_ev": 5.424, "bulk_modulus_gpa": 153.227, "shear_modulus_gpa": 62.357, "electronic_dielectric_constant": 4.135, "hse06_gap_between_levels_at_gamma_ev": 5.292, "failures": [], "structure_from_the_learned_potential": {"cubic_cell_side_angstrom": 10.678, "positions_angstrom": {"Al": [[8.711, 6.737, 7.311], [3.512, 1.605, 0.991], [0.53, 1.781, 1.132], [5.106, 3.796, 1.046], [2.652, 8.761, 6.353], [4.075, 3.579, 7.275]], "Hf": [[0.334, 9.228, 8.143], [5.975, 5.825, 9.577], [8.768, 4.194, 10.555], [1.619, 5.674, 5.139], [2.691, 6.032, 8.258], [7.31, 4.499, 3.508], [4.533, 0.721, 6.104], [9.315, 1.239, 9.483], [10.258, 2.3, 4.518], [10.081, 5.353, 2.682], [2.392, 10.507, 3.534], [6.086, 1.402, 3.323], [7.422, 3.583, 6.542], [4.789, 6.166, 5.098], [9.354, 10.45, 2.141], [4.518, 7.271, 1.734], [2.265, 1.859, 9.005], [6.115, 2.321, 9.14], [10.567, 3.927, 7.427], [7.842, 7.602, 1.621], [1.572, 8.265, 1.48], [6.368, 10.206, 0.648], [10.01, 8.534, 4.673], [2.17, 4.696, 1.068], [2.79, 2.948, 3.965]], "O": [[3.861, 5.267, 6.74], [1.818, 2.709, 0.16], [8.282, 9.338, 0.632], [3.925, 2.693, 5.756], [3.332, 8.219, 0.295], [5.605, 7.747, 5.882], [8.521, 6.282, 0.059], [10.414, 0.283, 0.359], [4.207, 9.586, 7.369], [10.396, 7.312, 1.54], [2.91, 7.278, 5.391], [6.593, 4.047, 10.516], [4.268, 5.289, 0.518], [1.837, 10.622, 8.278], [3.534, 3.262, 1.999], [5.425, 6.104, 3.153], [4.067, 1.216, 3.887], [4.534, 6.923, 8.742], [0.864, 8.584, 10.172], [0.777, 8.964, 6.132], [3.264, 4.875, 4.306], [0.324, 2.227, 8.472], [0.205, 6.699, 4.176], [8.794, 7.804, 5.942], [6.168, 6.925, 0.493], [6.441, 4.942, 5.393], [5.427, 9.499, 9.683], [8.236, 6.3, 3.12], [4.223, 1.757, 8.025], [3.089, 0.465, 10.34], [6.207, 0.225, 5.061], [6.031, 8.71, 2.019], [3.208, 8.887, 2.697], [5.031, 0.749, 1.585], [0.92, 3.706, 5.604], [1.166, 4.096, 2.984], [2.08, 1.097, 1.989], [9.58, 10.62, 7.937], [1.033, 5.744, 7.083], [9.32, 4.121, 4.18], [0.107, 4.927, 0.842], [8.49, 4.182, 1.851], [1.431, 1.493, 4.506], [4.603, 2.565, 10.503], [5.762, 4.049, 7.986], [0.628, 9.544, 2.934], [2.396, 6.494, 2.044], [8.207, 2.99, 8.796], [7.31, 0.937, 10.035], [10.092, 4.922, 9.116], [8.724, 8.82, 3.138], [7.253, 2.612, 4.633], [6.017, 3.305, 2.484], [2.25, 8.054, 8.004], [8.862, 5.015, 6.855], [3.05, 10.193, 5.405], [7.523, 0.593, 2.236], [9.846, 7.552, 8.407], [7.258, 9.753, 7.362], [9.852, 2.59, 0.194], [9.416, 0.154, 4.752], [2.627, 3.801, 8.329], [1.842, 5.91, 10.048], [6.603, 1.73, 7.138], [9.231, 2.398, 6.369], [7.163, 6.753, 8.233], [10.165, 1.627, 2.605]], "Zr": [[8.028, 0.441, 6.228], [3.362, 9.415, 9.372], [5.925, 8.417, 7.674], [10.507, 6.676, 10.172]]}}, "structure_relaxed_by_dft": {"cubic_cell_side_angstrom": 10.663, "positions_angstrom": {"Al": [[8.684, 6.736, 7.3], [3.507, 1.6, 0.993], [0.531, 1.776, 1.131], [5.093, 3.782, 1.039], [2.651, 8.742, 6.333], [4.074, 3.572, 7.269]], "Hf": [[0.333, 9.216, 8.113], [5.95, 5.803, 9.568], [8.753, 4.185, 10.541], [1.622, 5.647, 5.095], [2.685, 6.027, 8.235], [7.287, 4.492, 3.5], [4.545, 0.713, 6.102], [9.309, 1.251, 9.461], [10.244, 2.275, 4.522], [10.061, 5.34, 2.686], [2.394, 10.488, 3.534], [6.085, 1.396, 3.32], [7.408, 3.582, 6.54], [4.796, 6.155, 5.091], [9.349, 10.428, 2.117], [4.513, 7.265, 1.73], [2.263, 1.859, 8.999], [6.101, 2.302, 9.13], [10.554, 3.932, 7.405], [7.824, 7.586, 1.619], [1.575, 8.249, 1.476], [6.365, 10.195, 0.647], [9.992, 8.517, 4.659], [2.167, 4.695, 1.063], [2.796, 2.937, 3.969]], "O": [[3.867, 5.257, 6.733], [1.804, 2.715, 0.165], [8.273, 9.316, 0.621], [3.921, 2.681, 5.757], [3.333, 8.198, 0.296], [5.585, 7.753, 5.879], [8.503, 6.268, 0.063], [10.42, 0.282, 0.339], [4.182, 9.566, 7.363], [10.395, 7.295, 1.527], [2.9, 7.253, 5.381], [6.575, 4.028, 10.505], [4.26, 5.273, 0.489], [1.82, 10.616, 8.266], [3.532, 3.259, 1.993], [5.428, 6.089, 3.142], [4.07, 1.211, 3.889], [4.516, 6.924, 8.737], [0.874, 8.575, 10.144], [0.781, 8.969, 6.104], [3.294, 4.854, 4.3], [0.32, 2.235, 8.463], [0.197, 6.694, 4.165], [8.768, 7.826, 5.947], [6.156, 6.925, 0.483], [6.435, 4.949, 5.397], [5.4, 9.509, 9.674], [8.227, 6.291, 3.121], [4.215, 1.747, 8.016], [3.053, 0.46, 10.342], [6.214, 0.224, 5.048], [6.027, 8.704, 2.016], [3.213, 8.873, 2.684], [5.024, 0.752, 1.58], [0.928, 3.683, 5.587], [1.182, 4.137, 3.009], [2.08, 1.116, 2.003], [9.561, 10.611, 7.913], [1.035, 5.734, 7.049], [9.306, 4.097, 4.174], [0.106, 4.912, 0.843], [8.465, 4.188, 1.849], [1.434, 1.477, 4.508], [4.573, 2.559, 10.474], [5.751, 4.038, 7.983], [0.628, 9.532, 2.925], [2.409, 6.483, 2.053], [8.192, 2.988, 8.778], [7.308, 0.943, 10.033], [10.084, 4.909, 9.102], [8.719, 8.806, 3.119], [7.219, 2.623, 4.632], [6.008, 3.296, 2.472], [2.229, 8.039, 7.977], [8.849, 5.019, 6.843], [3.065, 10.167, 5.387], [7.524, 0.592, 2.227], [9.833, 7.538, 8.389], [7.225, 9.751, 7.398], [9.833, 2.583, 0.205], [9.406, 0.151, 4.754], [2.632, 3.804, 8.328], [1.841, 5.905, 10.031], [6.582, 1.724, 7.122], [9.208, 2.399, 6.367], [7.148, 6.741, 8.23], [10.158, 1.627, 2.603]], "Zr": [[8.027, 0.426, 6.246], [3.334, 9.395, 9.362], [5.905, 8.4, 7.682], [10.492, 6.665, 10.151]]}}, "run_times": ["melt and quench on the learned potential PET-MAD-S 1.6 (with VASP's single points, to correct its pressure), 6 runs (99 to 102 atoms): 5,128 to 9,338 s each on 4 vCPUs (AMD EPYC, Intel Xeon).", "r²SCAN+rVV10 relaxation in VASP, 6 runs (99 to 102 atoms): 317 to 631 s each on 16 vCPUs (AMD EPYC, Intel Xeon).", "r²SCAN response to a field in VASP, 4 runs (99 to 102 atoms): 836 to 2,712 s each on 16 vCPUs (AMD EPYC, Intel Xeon).", "r²SCAN+rVV10 force constants in VASP, 4 runs (99 to 102 atoms): 534 to 753 s each on 16 vCPUs (AMD EPYC, Intel Xeon).", "r²SCAN+rVV10 elastic constants in VASP, 6 runs (99 to 102 atoms): 989 to 1,462 s each on 16 vCPUs (AMD EPYC).", "HSE06 levels in VASP, 4 runs (99 to 102 atoms): 251 to 287 s each on 16 vCPUs (AMD EPYC, Intel Xeon).", "r²SCAN optical spectrum in VASP, 4 runs (99 to 102 atoms): 647 to 1,034 s each on 16 vCPUs (AMD EPYC)."]}